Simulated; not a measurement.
{"formula": "Sc4RuPt3", "space_group": "P4/mmm", "property": "Mössbauer parameters", "of": {"nucleus": "99Ru"}, "method": {"name": "r²SCAN", "program": "dft", "known_error": "In our tests its isomer shifts missed 11 measured ones by 0.06 mm/s on average, of a range of 1.9."}, "notes": ["The parameters are for atoms at rest. Velocities are for the γ ray of 89.4 keV. The coupling is eQVzz, for the excited level's tabulated quadrupole moment Q of +231 mb (Stone, IAEA, INDC(NDS)-0833, 2021).", "The isomer shift is against Ru metal, from the density at the nucleus by a straight line that is fitted to the measured shifts of 11 sites. Four of those are complex ions, which we calculated in salts of our own choice. We haven't compared this nucleus's calculated couplings with measured ones.", "Spin–orbit coupling is left out, which can move the gradients at and beside Pt. In our tests it moved some heavy elements' by next to nothing, and Bi's in Bi₂Se₃ by over half."], "structure": {"cell": {"a": 3.278, "c": 12.878}, "sites": [["Sc", "2g", 0, 0, 0.1186], ["Sc", "2g", 0, 0, 0.3731], ["Ru", "1c", 0.5, 0.5, 0], ["Pt", "1d", 0.5, 0.5, 0.5], ["Pt", "2h", 0.5, 0.5, 0.2486]], "relaxed_in": "r²SCAN", "starting_structure": "a calculated one from the Alexandria database"}, "values": {"sites": {"Ru": {"isomer_shift_mm_per_s": -0.12, "quadrupole_coupling_mm_per_s": 0.37, "Vzz_1e21_V_per_m2": 4.77, "asymmetry": 0, "Vzz_axis": "along c"}}}, "ground_state": {"method": "r²SCAN", "program": "dft", "energy_above_hull_meV_per_atom": 16, "magnetic_order": "none"}, "notes_on_the_results": {"notes": ["By Löwdin's projections, Ru's d orbitals hold 7.58 electrons, and dxy + dx²−y² − (dxz + dyz)/2 − dz² is −0.05, with z along the axis of Vzz. These counts move charge from anions to cations, so they compare only between sites with like neighbours, and to about 0.03 electron. A positive imbalance makes Vzz more positive, but uneven p orbitals, which aren't counted, often outweigh it."]}, "run_times": {"this_property": ["r²SCAN single point with electric field gradients (8 atoms, 2,888 k-points): 13 s on 16 vCPUs (AMD EPYC).", "r²SCAN single point with electric field gradients (8 atoms, 1,350 k-points): 30 s on 4 vCPUs (AMD EPYC).", "r²SCAN single point (8 atoms, 676 k-points): 20 s on 4 vCPUs (AMD EPYC).", "Together these used 6.8 vCPU-minutes."]}}